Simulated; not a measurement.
{"formula": "MoSi2", "space_group": "I4/mmm", "property": "barrier to an atom's migration", "of": {"atom": "Si", "mechanism": "vacancy", "path": "the easiest that leads in all three directions"}, "method": {"name": "r²SCAN in a supercell, on paths from nudged elastic bands in the learned potential PET-MAD", "program": "The DFT code, with UPET 0.3.1 and ASE 3.30 for the paths", "known_error": "For vacancies in eight pure metals in our tests, plain r²SCAN missed measured barriers by 0.12 eV on average."}, "notes": ["The barrier is the least energy, above the lowest form of one isolated vacancy, at which the hops that were found join into one network in three directions. The energy to make the vacancy, its binding to other defects, and zero-point motion are left out.", "The supercell has 48 atoms and repeats every 9.1 Å, with the crystal's lattice held. The vacancy is neutral, since the crystal is a metal.", "The potential's own values and the size corrections come from structures that the learned potential PET-MAD relaxed and DFT didn't. The potential was trained on r²SCAN.", "Each energy has its own size correction, for the strain between the defect and its periodic copies, which the potential finds in a cell of 288 atoms.", "Fixed settings of the search for hops, unless a run says otherwise: BFGS relaxes the defect's forms to 0.015 eV/Å or for 150 steps, whichever comes first. A band starts with 5 to 9 images between its ends, and has springs of 1 eV/Å² and the improved tangent. FIRE moves it to 0.3 eV/Å or for 25 steps, and then, with its top image climbing and looser limits for the others, to 0.04 eV/Å or for 80 steps. A band that passes a resting place is split there. A top image that hasn't settled is then moved on its own, by BFGS. A hop is given up if its ends relax to other places, if over 0.12 eV/Å is left on its top image, or if an atom jumps over 2.2 Å between images. In a larger cell BFGS relaxes each form and saddle to 0.01 eV/Å or for 110 steps, with a saddle kept from moving along its band. Any band still running 120 minutes into the search is stopped, and so is any relaxation at 180 minutes.", "Fixed settings of DFT's correction of a hop: it takes up to 10 quasi-Newton steps, which start from the potential's force constants and move no atom over 0.2 Å. They end once the next is predicted to change the energy by under 0.02 eV, or 0.06 after the last that is allowed, and that change is added. A saddle whose first forces reach 0.15 eV/Å (rms) is also tested by a step off it."], "caution": "Some of these results are doubtful; see the notes after them.", "structure": {"cell": {"a": 3.202, "c": 7.819}, "sites": [["Mo", "2a", 0, 0, 0], ["Si", "4e", 0, 0, 0.3353]], "relaxed_in": "r²SCAN", "starting_structure": "a measured one from the Crystallography Open Database"}, "values": {"barrier_in_all_three_directions_eV": 1.35, "hops_calculated_in_DFT": [{"between": "two Si sites", "length_Å": 2.58, "direction": "along c", "saddle_above_the_lowest_form_eV": 1.35}], "neighbours_of_the_moving_atom": {"at_the_limiting_saddle": "4 Mo at 2.38 Å and 16 Si at 3.39 to 3.44 Å", "nearest_other_atom_there": "Mo at 3.98 Å", "nearest_Mo_there_had_they_not_moved": "2.26 Å", "nearest_Mo_when_it_is_on_its_lattice_site": "5 at 2.61 Å"}, "size_correction_in_the_barrier_eV": 0.02, "by_the_learned_potential_alone": {"barrier_in_all_three_directions_eV": 1.17, "energies_along_the_limiting_hop_without_size_correction_eV": [0.0, 0.39, 0.94, 1.15, 0.89, 0.34, 0.02], "limiting_hop_bows_by_Å": 0.0}}, "ground_state": {"method": "r²SCAN", "program": "dft", "energy_above_hull_meV_per_atom": 0, "magnetic_order": "none"}, "notes_on_the_results": {"notes": ["The path also needs 1 other kind of hop, with a lower saddle, which this calculation left to the potential. Only hops between Si's own sites were tried, though in an alloy a path through another element's may be lower.", "On the potential's vacancy and saddle, r²SCAN found forces of 0.15 eV/Å (rms). Relaxing them in r²SCAN moved atoms by up to 0.03 Å. That took 1 step for the vacancy and 1 step for the saddle.", "The easiest path, which crosses the crystal in the ab plane, takes 0.62 eV, by a calculation that rests partly on structures which only the potential relaxed.", "In the supercell the potential has 0.77 eV for the saddle that limits its own easiest path, and on the same structures, with no atom moved, a second potential, PET-OMat, has 0.82 eV.", "The search follows a limited number of forms and hops, and can miss a lower path. Of 3 candidate hops, 2 were followed to a saddle."]}, "run_times": {"this_property": ["The learned potential PET-MAD, relaxations and nudged elastic bands for a vacancy's hops (47 atoms, at least 2 paths, minima and saddles relaxed again with 287 atoms): 82 s on 16 vCPUs (AMD EPYC).", "The learned potential PET-MAD, finite-difference Hessian to precondition DFT's steps, 2 runs (47 atoms): 39 to 52 s each on 4 vCPUs (AMD EPYC).", "r²SCAN single point, 5 runs (47 atoms, 5×5×5 k-mesh): 12 to 74 s each on 16 vCPUs, summing to 3.6 min.", "Together these used 86 vCPU-minutes."]}}